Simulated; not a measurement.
{"subject": "A step of wet etching: the Mo–O bond of MoO₂(OH)–OMoO₂OH, attacked in water by OH⁻, with 4 further water molecules", "context": "The cluster is a free molecule that stands for one site of MoO₃, as on the metal in an oxidising bath, with no lattice to hold it. A metal starts with at most four neighbours here, fewer than it has in many solids, and so may react far more easily than its film. Its levels include its uptake of water, which is taken to be fast, so they aren't like for like with a nonmetal's. It can take up only the case's own few waters, which it shares with any second metal, so it may still have too few. The etchant is met in TMAH, KOH and ammonia baths. Clusters and etchants are crossed systematically, so this needn't be a workable etch, and one step's rate isn't a film's etch rate.", "cluster_smiles": "[O]=[Mo](=[O])([OH])[O:2][Mo:1](=[O])(=[O])[OH]", "etchant_smiles": "[OH-:3]", "numbered_atoms": "1 is the centre, 2 leaves it, and 3 or an atom like it attacks. Protons on N, O, S and halogens are free to move, so the names are of the starting forms.", "total_charge": -1, "method": {"search": "A learned potential (OrbMol-v2), with a correction for the solvent that we fitted to DFT, searched at random for the complexes, intermediates and saddles, with protons passing directly or by way of the other molecules. It kept only paths on which the named etchant breaks the named bond, though a water may bind the centre too, and which leave the cluster's other bonds whole. So an attack by another of the molecules, on another bond or on a capping group may be faster. It also left out structures with a further bridge to a metal, which can be much lower. Most of that search ran on a quicker network that we taught to copy the potential, which then refined the lowest. A second search tried more of the waters on each metal, and other ways of sharing them and their protons, at the minima and saddles of the likelier paths, and a third did so again at those that then seemed to decide the barrier. DFT converged those that seemed clearly lower, and ωB97M-V chose among them. B3LYP-D4 binds each of a metal's ligands about 10 kJ/mol more weakly than ωB97M-V. That, and its liking for H₃O⁺, were then allowed for in choosing those forms, the paths and the side wells. All structures are closed shells, so no path by way of radicals, or of the solid's own electrons and holes, was searched.", "structures_and_vibrations": "B3LYP-D4 in PySCF, in a C-PCM continuum of water with SMD's radii (but at least 2 Å for metals), then converged the lowest candidates, followed each saddle downhill to both its ends by relaxations in short steps, and gave the vibrations, by differences of its forces. Its basis is def2-SVP on H to F, and def2-TZVP on heavier atoms without the main groups' f functions, with diffuse functions on N, chalcogens and halogens. Every structure, vibration and energy here is from DFT or beyond. ", "energies": "Final energies are single points by PySCF, in the def2-TZVPD basis with density fitting, in SMD's continuum of water at 25 °C, with SMD18's radii for Br and I and at least 2 Å for each metal. Elements past Kr have def2's scalar-relativistic core potentials, and there is no other relativity, no spin–orbit coupling and no counterpoise correction. The second continuum is C-PCM, with 1.2 times the van der Waals radii (1.32 Å for H, and at least 2.4 Å for metals) and no surface tensions. The values in a vacuum are on the same structures. There most ions with two or more negative charges don't bind their last electrons, which only the basis holds in. CCSD(T) is a composite estimate of its basis limit in a vacuum, with ωB97M-V's solvation energy added: Hartree–Fock in quadruple zeta, MP2's correlation extrapolated from triple and quadruple zeta (both by PySCF), and Psi4's DLPNO-CCSD(T) less its local MP2 in triple zeta, with its normal cut-offs, but for a tight one on pairs and looser ones on triples. The bases are jun-cc-pV(n+d)Z for H, B to F and Al to Cl, cc-pwCVnZ for the d block, and aug-cc-pwCVnZ less its highest diffuse shell for the heavier p block, with core potentials from Cu on. The d block's outer cores and the heavier p block's d shells are correlated, and other cores are frozen. On 14 small reactions of ours, the local approximation was 0.014 eV (0.6% of their mean size) from canonical CCSD(T) on average, and at most 0.04 eV (3%), and bound every complex a little too weakly.", "charges_and_bond_orders": "Charges, Wiberg's bond orders (both in intrinsic atomic orbitals) and frontier levels are ωB97M-V's in SMD. Atoms are numbered by their lines in that point's own structure, and angles are in degrees.", "free_energies": "A free energy adds to each method's energy the zero-point and thermal terms of a rigid rotor and harmonic oscillator, with Grimme's free-rotor entropy for soft modes, at 1 mol/L. Each state is the lowest arrangement that was found for it, with no symmetry number or entropy of conformers, so values are for one bond. Changes of conformer and of hydrogen bonds, the moves of protons away from an intermediate's centre or within the reactants' and products' complexes, and a metal's uptake of water are all taken to be fast.", "barriers_and_rates": "The barrier is the largest rise in free energy along the path, from the separate reactants, their complex, or any intermediate that is reached before that rise's top. B3LYP-D4, with estimated thermal terms, judges which minima off the path are so reached. But where such a minimum seemed deep enough to raise the barrier, and its way in lay within about 30 kJ/mol of that top, ωB97M-V at 25 °C settles it for all methods. Every method's barrier is along the path that is lowest by ωB97M-V, which needn't be its own lowest. Rates are Eyring's, with no tunnelling or recrossing. The continuum is that of pure water at 25 °C at every temperature, which is a rough stand-in for a hot or concentrated bath, and its own entropy is counted in the energy. Bringing molecules together costs a gas's entropy here, so a barrier from the separate reactants probably grows too fast with temperature, by roughly 15 kJ/mol in 100 K, and these rates give no reliable activation energy."}, "known_errors": "These calculations missed their check against measurements, in every method. On 31 measured rates of molecules in water, ωB97M-V's barriers are 13 kJ/mol (17%) off on average, which is over a hundredfold in rate. It orders 49 of 53 clearly different pairs of molecules' rates rightly, but its differences are about as far off as the measured ones are large. Against 19 etch rates of Si, Ge and their compounds, each taken as one site's barrier, it's 27 kJ/mol (30%) off, and orders only 16 of 21 clear pairs rightly, so it doesn't predict selectivities. Its 22 activation energies are 30 kJ/mol (51%) too low on average. No molecule tested an oxidation, fluoride's attack on Si, or any bond of Si or Ge but Si–O, and nothing tested HfO₂, ZrO₂, a low-k film or any III–V compound but AlN. For metals, ωB97M-V's barriers are 15 kJ/mol (29%) too low on average for eight exchanges on dissolved Al and Ga. Against nine etch rates of metals' oxides they are 44 (54%) too low, and order only 8 of 14 clear pairs rightly. Water's own path also runs in such a bath, so a barrier above water's doesn't mean that this etchant slows the step. In our own tests, three new searches in place of the one, with an earlier and less thorough way of following them up, moved 102 barriers by 4 kJ/mol (6%) on average, 13 of them by over 10, and by at most 26. Converging and vibrating the structures again in a triple-zeta basis on every atom moved 21 smaller cases' barriers by 1.2 kJ/mol (1.4%) on average, and by at most 4. The forces leave out the grid's response. Adding it, on a finer grid, moved 34 structures' free energies by 0.3 kJ/mol on average (0.4% of a typical barrier), and by at most 3.", "separate_reactants": {"about": "The zero of every level is the cluster alone at 1 mol/L, and the etchant together with its waters at 1 mol/L, each in the continuum. Its metal has taken up no more water there, so the other levels include any that it then binds. The etchant's waters are arranged as in a further search, for forms with fewer hydrogen bonds, whose softer vibrations lower the free energy. ", "cluster": {"centre": "Mo6", "centre's_charge": 1.97, "centre's_neighbours": [{"atoms": "Mo6–O5", "group": "O(Mo), which leaves", "length_ang": 1.88, "bond_order": 0.76, "charge": -0.8, "hydrogen_bonds_accepted": 0}, {"atoms": "Mo6–O7", "group": "O", "length_ang": 1.697, "bond_order": 1.72, "charge": -0.62, "hydrogen_bonds_accepted": 0, "angle_from_the_leaving_atom": 110}, {"atoms": "Mo6–O8", "group": "O", "length_ang": 1.695, "bond_order": 1.73, "charge": -0.61, "hydrogen_bonds_accepted": 0, "angle_from_the_leaving_atom": 108}, {"atoms": "Mo6–O9", "group": "OH", "length_ang": 1.867, "bond_order": 0.87, "charge": -0.77, "hydrogen_bonds_accepted": 0, "angle_from_the_leaving_atom": 111}], "highest_filled_eV": -11.493, "lowest_empty_eV": -0.696, "imaginary_modes_counted_as_real_per_cm": ["28i"]}, "etchant_with_its_waters": {"molecules": "OH⁻ + 4 H₂O", "highest_filled_eV": -9.997}}, "mechanism": "hydrolysis, in which the metal's uptake of water isn't counted as a step of its own", "lowest_path_found": [{"point": "the reactants' complex", "molecules": "Mo₂O₇²⁻ + H₃O⁺ + 4 H₂O", "free_energy_at_25_C_kJ_per_mol": {"ωB97M-V": -87.4, "PBE0-D3(BJ)": -110.1, "r²SCAN-D4": -111.7, "LC-ωPBE-D3(BJ)": -87.6, "ωB97M-V in C-PCM": -110.7}, "energy_without_thermal_terms_by_ωB97M-V_kJ_per_mol": -186.4, "centre": "Mo6", "centre's_charge": 1.9, "centre's_neighbours": [{"atoms": "Mo6–O5", "group": "O(Mo), which leaves", "length_ang": 1.891, "bond_order": 0.74, "charge": -0.85, "hydrogen_bonds_accepted": 0}, {"atoms": "Mo6–O7", "group": "O", "length_ang": 1.739, "bond_order": 1.46, "charge": -0.76, "hydrogen_bonds_accepted": 1, "angle_from_the_leaving_atom": 109}, {"atoms": "Mo6–O8", "group": "O", "length_ang": 1.754, "bond_order": 1.36, "charge": -0.78, "hydrogen_bonds_accepted": 2, "angle_from_the_leaving_atom": 110}, {"atoms": "Mo6–O9", "group": "O", "length_ang": 1.727, "bond_order": 1.56, "charge": -0.75, "hydrogen_bonds_accepted": 0, "angle_from_the_leaving_atom": 110}]}, {"point": "saddle 1", "what": "Between the two ends of its descents, Mo6–O5 breaks.", "unstable_mode_per_cm": "56i", "that_mode_mostly_changes": ["O5–Mo6"], "free_energy_at_25_C_kJ_per_mol": {"ωB97M-V": -49.3, "PBE0-D3(BJ)": -52.3, "r²SCAN-D4": -62.9, "LC-ωPBE-D3(BJ)": -44.6, "ωB97M-V in C-PCM": -87.9}, "energy_without_thermal_terms_by_ωB97M-V_kJ_per_mol": -141.4, "centre": "Mo6", "centre's_charge": 1.9, "centre's_neighbours": [{"atoms": "Mo6–O5", "group": "O(Mo), which leaves", "length_ang": 2.997, "bond_order": 0.05, "charge": -0.78, "hydrogen_bonds_accepted": 1}, {"atoms": "Mo6–O7", "group": "OH", "length_ang": 1.895, "bond_order": 0.78, "charge": -0.8, "hydrogen_bonds_accepted": 1, "angle_from_the_leaving_atom": 80}, {"atoms": "Mo6–O8", "group": "O", "length_ang": 1.708, "bond_order": 1.7, "charge": -0.64, "hydrogen_bonds_accepted": 0, "angle_from_the_leaving_atom": 79}, {"atoms": "Mo6–O9", "group": "O", "length_ang": 1.704, "bond_order": 1.71, "charge": -0.64, "hydrogen_bonds_accepted": 0, "angle_from_the_leaving_atom": 168}, {"atoms": "Mo6–O11", "group": "OH₂", "length_ang": 2.478, "bond_order": 0.16, "charge": -0.78, "hydrogen_bonds_accepted": 0, "angle_from_the_leaving_atom": 92}, {"atoms": "Mo6–O14", "group": "OH", "length_ang": 1.902, "bond_order": 0.79, "charge": -0.82, "hydrogen_bonds_accepted": 0, "angle_from_the_leaving_atom": 62}]}, {"point": "the products' complex", "molecules": "2 MoHO₄⁻ + H₃O⁺ + 3 H₂O", "free_energy_at_25_C_kJ_per_mol": {"ωB97M-V": -66.0, "PBE0-D3(BJ)": -91.0, "r²SCAN-D4": -92.9, "LC-ωPBE-D3(BJ)": -68.0, "ωB97M-V in C-PCM": -93.1}, "energy_without_thermal_terms_by_ωB97M-V_kJ_per_mol": -155.8, "centre": "Mo6", "centre's_charge": 1.91, "centre's_neighbours": [{"atoms": "Mo6–O5", "group": "O(Mo), which leaves", "length_ang": 3.911, "bond_order": 0, "charge": -0.8, "hydrogen_bonds_accepted": 2}, {"atoms": "Mo6–O7", "group": "O", "length_ang": 1.725, "bond_order": 1.57, "charge": -0.74, "hydrogen_bonds_accepted": 0}, {"atoms": "Mo6–O8", "group": "O", "length_ang": 1.755, "bond_order": 1.37, "charge": -0.79, "hydrogen_bonds_accepted": 1}, {"atoms": "Mo6–O9", "group": "O", "length_ang": 1.754, "bond_order": 1.35, "charge": -0.78, "hydrogen_bonds_accepted": 2}, {"atoms": "Mo6–O10", "group": "OH", "length_ang": 1.876, "bond_order": 0.83, "charge": -0.83, "hydrogen_bonds_accepted": 0}]}], "barrier": {"at_25_C_kJ_per_mol": {"ωB97M-V": 38.1, "PBE0-D3(BJ)": 57.8, "r²SCAN-D4": 48.8, "LC-ωPBE-D3(BJ)": 43.0, "ωB97M-V in C-PCM": 22.8}, "range_over_the_methods_kJ_per_mol": 35.0, "that_range_as_percent_of_ωB97M-V's_barrier": 92, "by_ωB97M-V_it_runs": "from the reactants' complex to saddle 1", "its_parts_by_ωB97M-V_kJ_per_mol": {"energy_in_a_vacuum": 46.4, "the_continuum": -1.4, "zero_point_energy": -6.4, "thermal_enthalpy": 1.2, "minus_T_times_entropy": -1.8}, "the_same_rise_by_the_structures'_B3LYP-D4_kJ_per_mol": 62.8}, "rates": [{"celsius": 25, "barrier_by_ωB97M-V_kJ_per_mol": 38.1, "log10_of_the_rate_per_second_with_1_mol_per_L_of_etchant": {"ωB97M-V": 6.1, "PBE0-D3(BJ)": 2.7, "r²SCAN-D4": 4.3, "LC-ωPBE-D3(BJ)": 5.3, "ωB97M-V in C-PCM": 8.8}}, {"celsius": 80, "barrier_by_ωB97M-V_kJ_per_mol": 37.8, "log10_of_the_rate_per_second_with_1_mol_per_L_of_etchant": {"ωB97M-V": 7.3, "PBE0-D3(BJ)": 4.4, "r²SCAN-D4": 5.7, "LC-ωPBE-D3(BJ)": 6.6, "ωB97M-V in C-PCM": 9.5}}], "net_reaction": {"about": "That bond's reaction with the neutral reagent, between separate molecules in the continuum with no explicit water, each at 1 mol/L but for water, which is pure. Against eight measured equilibria, ωB97M-V's net reactions are 28 kJ/mol (109%) too favourable for the four in which HF replaces a borate's OH, and 6 (47%) off on average for the rest.", "smiles": "O + [O]=[Mo](=[O])([OH])[O][Mo](=[O])(=[O])[OH] >> [O]=[Mo](=[O])([OH])[OH] + [O]=[Mo](=[O])([OH])[OH]", "free_energy_at_25_C_kJ_per_mol": {"ωB97M-V": 1.7, "PBE0-D3(BJ)": 5.8, "r²SCAN-D4": 2.4, "LC-ωPBE-D3(BJ)": 6.6, "CCSD(T)": 15.6, "ωB97M-V in C-PCM": -2.0}, "energy_without_thermal_terms_by_ωB97M-V_kJ_per_mol": 19.5}, "starts_in_the_search": 32221, "series": ["MO₂(OH)–OMO₂OH, in which what changes is the element M", "MoO₂(OH)–OMoO₂OH with each etchant"], "structures_ang": {"the separate cluster": ["O 0.013 0.832 -2.370", "Mo 0.244 -0.690 -1.662", "O 1.974 -1.318 -1.981", "O -0.847 -1.778 -2.377", "O -0.124 -0.597 0.179", "Mo -0.273 0.577 1.640", "O 0.750 1.913 1.423", "O 0.221 -0.248 3.037", "O -2.016 1.222 1.820", "H 2.702 -0.685 -2.125", "H -2.645 0.774 2.417"], "the reactants' complex": ["O -0.923 -4.166 -1.398", "Mo -0.201 -2.639 -1.032", "O 1.469 -2.660 -1.511", "O -0.297 -2.345 0.693", "O -1.105 -1.270 -1.979", "Mo -1.375 0.602 -1.976", "O -2.534 1.013 -0.747", "O 0.131 1.436 -1.641", "O -1.978 1.104 -3.515", "O 0.154 1.091 2.343", "O 1.780 -0.701 1.593", "O -1.910 -0.255 1.655", "O 2.446 -0.029 -0.979", "O 0.441 2.948 0.587", "H 1.108 -1.383 1.360", "H 1.670 0.510 -1.245", "H 0.244 1.867 1.677", "H 2.110 -0.401 0.707", "H 0.885 0.397 2.078", "H -0.728 0.605 2.112", "H -2.225 0.196 0.838", "H 2.226 -0.932 -1.290", "H -1.442 -1.056 1.326", "H -0.265 3.612 0.609", "H 0.316 2.456 -0.265"], "saddle 1": ["O -1.491 1.344 1.142", "Mo -0.093 2.291 0.636", "O -0.563 3.948 0.473", "O 1.276 2.190 1.917", "O 0.466 1.685 -0.897", "Mo 1.046 -1.166 -1.615", "O 1.038 -1.299 0.275", "O 2.600 -0.477 -1.776", "O 1.191 -2.716 -2.308", "O -1.121 -1.285 1.783", "O -1.294 -1.855 -1.179", "O 2.846 0.077 1.733", "O -2.949 0.263 -0.925", "O 0.012 -0.136 -2.834", "H 1.913 1.408 1.875", "H -0.892 -1.360 2.722", "H -1.323 -0.327 1.638", "H -1.909 -1.074 -1.131", "H -1.422 -2.316 -0.335", "H 3.616 0.262 1.173", "H 2.246 -0.479 1.173", "H -2.485 0.727 -0.188", "H -2.885 0.867 -1.681", "H 0.207 -1.365 0.838", "H -0.030 0.791 -2.509"], "the products' complex": ["O 1.690 1.886 0.061", "Mo 0.114 2.509 0.461", "O 0.283 3.993 1.331", "O -0.871 2.842 -1.095", "O -0.727 1.326 1.470", "Mo -1.697 -1.822 -0.638", "O -3.001 -2.622 -1.435", "O -0.872 -2.948 0.425", "O -0.545 -1.220 -1.816", "O -2.407 -0.393 0.349", "O -0.738 1.167 -3.114", "O 1.950 -0.712 -0.756", "O 0.653 -0.366 3.058", "O 1.407 -2.066 1.308", "H -0.808 2.205 -1.879", "H 1.906 0.236 -0.481", "H -1.777 0.252 0.789", "H -0.663 0.272 -2.703", "H 0.084 1.285 -3.615", "H 1.103 -0.868 -1.238", "H 1.702 -1.502 0.476", "H 0.145 0.300 2.525", "H 1.385 0.127 3.459", "H 0.533 -2.493 1.016", "H 1.151 -1.388 2.042"]}, "run_times": ["search by a learned potential (OrbMol-v2) plus a model of solvation, 3 runs (25 atoms): 519 to 729 s each on 32 vCPUs (AMD EPYC).", "convergence of saddles, with the descents to their ends, by B3LYP-D4 in C-PCM water, in PySCF, 5 runs (25 atoms): 395 to 813 s each on 16 vCPUs (AMD EPYC, Intel Xeon).", "relaxation of the lowest candidates by B3LYP-D4 in C-PCM water, in PySCF, 6 runs (25 atoms): 370 to 874 s each on 16 vCPUs (AMD EPYC, Intel Xeon).", "search by a learned potential (OrbMol-v2) plus a model of solvation, 5 runs (11 to 25 atoms): 103 to 876 s each on 16 vCPUs (AMD EPYC).", "vibrations by B3LYP-D4 in C-PCM water, in PySCF, 4 runs (25 atoms): 565 to 1,146 s each on 32 vCPUs (AMD EPYC, Intel Xeon).", "def2-TZVPD single points in PySCF, in four functionals in SMD water, and in ωB97M-V also in C-PCM and a vacuum, 6 runs (25 atoms): 897 to 1,312 s each on 8 vCPUs (AMD EPYC, Intel Xeon).", "relaxation of the lowest candidates by B3LYP-D4 in C-PCM water, in PySCF (11 atoms): 548 s on 8 vCPUs (Intel Xeon).", "vibrations by B3LYP-D4 in C-PCM water, in PySCF (11 atoms): 165 s on 16 vCPUs (AMD EPYC).", "search by a learned potential (OrbMol-v2) plus a model of solvation, with no result as it stopped with an error: 64 s on 16 vCPUs (AMD EPYC).", "relaxation of the lowest candidates by B3LYP-D4 in C-PCM water, in PySCF, 3 runs (3 to 14 atoms): 17 to 130 s each on 4 vCPUs (AMD EPYC).", "vibrations by B3LYP-D4 in C-PCM water, in PySCF, 3 runs (3 to 14 atoms): 7 to 258 s each on 4 vCPUs (AMD EPYC, Intel Xeon).", "search by a learned potential (OrbMol-v2) plus a model of solvation, 2 runs (3 to 7 atoms): 10 to 157 s each on 4 vCPUs (AMD EPYC).", "def2-TZVPD single points in PySCF, in four functionals in SMD water, and in ωB97M-V also in C-PCM and a vacuum, 4 runs (3 to 14 atoms): 18 to 608 s each on 4 vCPUs (AMD EPYC, Intel Xeon)."]}